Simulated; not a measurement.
{"material": "AlN with Ca on 8.33% of the cation sites and Ge on 8.33% of the cation sites, stress-free", "wanted": "its permittivity, stiffness and piezoelectric constants", "series": ["AlN with 4 Ca on cation sites and 4 X on cation sites, in a cell of 48 formula units, stress-free: the element X changes", "AlN with 4 X on cation sites and 4 Ge on cation sites, in a cell of 48 formula units, stress-free: the element X changes", "AlN with n Ca on cation sites and n Ge on cation sites, in a cell of 48 formula units, stress-free: the number n changes"], "method": "Plane-wave PAW DFT in our DFT code, at 0 K, in a neutral periodic cell of 48 formula units, Al40Ca4Ge4N48, with a smooth cutoff centred at 570 eV (510 in HSE06). Structures were searched with the learned potential PET-MAD, and relaxed on the forces of r²SCAN+rVV10. The cations are in one fixed quasi-random arrangement. The cell's a and c are relaxed, and it keeps its hexagonal shape. Values in r²SCAN, PBEsol, LDA and HSE06 are each relaxed again in that functional, on its own lattice. Gaps are between the last filled and the first empty level on four k-points that include Γ, after a search for lower electronic states. Optical permittivities and Born charges are by perturbation theory, on k-points that our DFT code refines. The ions' harmonic response, the stiffness and the Berry phases are by finite differences on the k-point (¼, ¼, ¼), and in HSE06 on those four points.", "definitions": "Permittivities are relative and at fixed strain, stiffnesses are at fixed field, and piezoelectric constants are the proper ones. All are those of one domain, with no part from moving walls, hopping defects or a change of phase. Axis 3 is c, from a cation to the anion that it bonds along c, and the tensors are averaged about it. d33f = e33/C33 and e31f = e31 − e33·C13/C33 are a clamped film's, kt² = e33²/(e33² + ε₀·ε33·C33), and the sound speed is the longitudinal one at open circuit. The effective polar frequency is that at which one vibration with all the Born charges' strength would give the ions' part of the permittivity. The shifts are means along axis 3, for a field or a strain along it, and linearity is tested only there. Coordinations are Hoppe's effective ones.", "known_errors": ["Mean errors of r²SCAN+rVV10 against measurements at room temperature, with marks that were set beforehand: undoped wurtzites' stiffness, 5% on 15 values (mark 10%); undoped wurtzites' piezoelectric constants, 17% on 6 values (mark 20%); undoped wurtzites' static permittivity, 8% on 5 values (mark 15%); AlScN's stiffness, 5% on 14 values (mark 10%) and 8% on 6 changes with doping (mark 50%); AlScN's piezoelectric constants e, 10% on 11 values (mark 20%) and 22% on 2 changes with doping (mark 50%); AlScN's piezoelectric constants d, 13% on 7 values (mark 30%); d33 in wurtzite alloys other than AlScN, 57% on 4 values (mark 30%), which misses; their gain in d33, 37% on 6 changes with doping (mark 50%); AlN alloys' coupling, 36% on 7 values (mark 30%) and 65% on 2 changes with doping (mark 50%), which misses; AlN alloys' sound speed, 6% on 5 values (mark 7%) and 20% on 3 changes with doping (mark 50%); AlN alloys' static permittivity, 19% on 8 values (mark 20%); wurtzites' optical permittivity, 12% on 11 values (mark 10%) and 37% on 5 changes with doping (mark 50%), which misses.", "For AlN and its alloys alone, the sizes were off by these amounts: static permittivity −35 to +15% (9 values); constants e −13 to +24% (14 values); constants d −22 to +28% (9 values); coupling −4 to +94% (7 values); stiffness −16 to +14% (19 values); optical permittivity −6 to −3% (3 values).", "Most alloys' measured values are films' or resonators', and laboratories differ by up to about half, so that error may not all be the method's. Strained films, GaN's piezoelectric constants and hosts other than AlN, GaN and ZnO weren't checked against measurements.", "Against denser k-meshes, in three alloys, the semilocal permittivities, stiffnesses and e33 moved by 0.2% at most, and the shears' e by under 2%.", "In 8 polar cells VASP, along our DFT code's patterns of shifts, differed on average by 12.6% in the ions' part of ε33, 1.2% in e33 and 0.3% in C33.", "In 12 nitride alloys, the standard deviation between two or three quasi-random arrangements was 0 to 8% in e33, 1 to 12% in d33f and 0 to 5% in ε33."], "phases": {"wurtzite": {"static_permittivity_33": {"r²SCAN+rVV10": 9.89, "r²SCAN": 9.92, "PBEsol": 10.61, "LDA": 10.35, "HSE06": 9.81}, "static_permittivity_11": {"r²SCAN+rVV10": 8.41, "r²SCAN": 8.44, "PBEsol": 8.97, "LDA": 8.75, "HSE06": 8.32}, "optical_permittivity_33": {"r²SCAN+rVV10": 4.62, "r²SCAN": 4.61, "PBEsol": 5.05, "LDA": 4.95, "HSE06": 4.49}, "optical_permittivity_11": {"r²SCAN+rVV10": 4.45, "r²SCAN": 4.44, "PBEsol": 4.85, "LDA": 4.75, "HSE06": 4.33}, "e33_C_per_m2": {"r²SCAN+rVV10": 1.44, "r²SCAN": 1.38, "PBEsol": 1.5, "LDA": 1.57, "HSE06": 1.44}, "e31_C_per_m2": {"r²SCAN+rVV10": -0.54, "r²SCAN": -0.52, "PBEsol": -0.57, "LDA": -0.6, "HSE06": -0.54}, "e15_C_per_m2": {"r²SCAN+rVV10": -0.37, "r²SCAN": -0.35, "PBEsol": -0.39, "LDA": -0.42, "HSE06": -0.37}, "d33_pm_per_V": {"r²SCAN+rVV10": 6.0, "r²SCAN": 5.7, "PBEsol": 6.9, "LDA": 7.0, "HSE06": 6.0}, "d31_pm_per_V": {"r²SCAN+rVV10": -2.5, "r²SCAN": -2.4, "PBEsol": -2.9, "LDA": -2.9, "HSE06": -2.5}, "d15_pm_per_V": {"r²SCAN+rVV10": -3.7, "r²SCAN": -3.4, "PBEsol": -4.2, "LDA": -4.3, "HSE06": -3.6}, "d33f_pm_per_V": {"r²SCAN+rVV10": 4.33, "r²SCAN": 4.18, "PBEsol": 4.91, "LDA": 4.91, "HSE06": 4.36}, "e31f_C_per_m2": {"r²SCAN+rVV10": -1.01, "r²SCAN": -0.96, "PBEsol": -1.1, "LDA": -1.16, "HSE06": -1.02}, "thickness_coupling_kt2_percent": {"r²SCAN+rVV10": 6.6, "r²SCAN": 6.2, "PBEsol": 7.3, "LDA": 7.8, "HSE06": 6.7}, "C33_GPa": {"r²SCAN+rVV10": 332, "r²SCAN": 331, "PBEsol": 306, "LDA": 321, "HSE06": 330}, "C11_GPa": {"r²SCAN+rVV10": 350, "r²SCAN": 349, "PBEsol": 326, "LDA": 342, "HSE06": 351}, "C12_GPa": {"r²SCAN+rVV10": 131, "r²SCAN": 128, "PBEsol": 126, "LDA": 134, "HSE06": 131}, "C13_GPa": {"r²SCAN+rVV10": 109, "r²SCAN": 106, "PBEsol": 107, "LDA": 114, "HSE06": 110}, "C44_GPa": {"r²SCAN+rVV10": 102, "r²SCAN": 103, "PBEsol": 94, "LDA": 97, "HSE06": 103}, "sound_speed_along_c_km_per_s": {"r²SCAN+rVV10": 10.09, "r²SCAN": 10.07, "PBEsol": 9.76, "LDA": 9.89, "HSE06": 10.07}, "gap_eV": {"r²SCAN+rVV10": 2.97, "r²SCAN": 2.97, "PBEsol": 2.41, "LDA": 2.59, "HSE06": 3.88}, "lattice_constants_A": {"r²SCAN+rVV10": [3.157, 5.06], "r²SCAN": [3.161, 5.068], "PBEsol": [3.165, 5.067], "LDA": [3.14, 5.026], "HSE06": [3.158, 5.057]}, "what_explains_them_in_r²SCAN+rVV10": {"c_over_a": 1.603, "mean_u": 0.3815, "least_and_most_buckling_of_a_column_A": [0.41, 0.69], "volume_per_cation_site_A3": 21.83, "density_g_per_cm3": 3.489, "by_element": {"Al": {"coordination": 3.9, "bond_A": 1.894, "bader_charge_e": 2.49, "born_charge_11_33_e": [2.55, 2.69], "shift_against_N_pm_per_MV_per_cm": 0.24, "shift_against_N_pm_per_percent_of_strain": 0.86}, "Ca": {"coordination": 4.0, "bond_A": 2.226, "bader_charge_e": 1.42, "born_charge_11_33_e": [2.15, 2.24], "shift_against_N_pm_per_MV_per_cm": 0.2, "shift_against_N_pm_per_percent_of_strain": 2.08}, "Ge": {"coordination": 3.9, "bond_A": 1.886, "bader_charge_e": 2.05, "born_charge_11_33_e": [3.04, 3.27], "shift_against_N_pm_per_MV_per_cm": 0.23, "shift_against_N_pm_per_percent_of_strain": 0.89}, "N": {"coordination": 3.7, "bond_A": 1.899, "bader_charge_e": -2.37, "born_charge_11_33_e": [-2.56, -2.7]}}, "largest_shear_stress_that_the_held_shape_leaves_GPa": 0.4, "effective_polar_frequency_11_33_per_cm": [628, 573], "ions'_part_of_the_permittivity_33": {"linear": 5.27, "between fields of ±1 MV/cm": 5.27}, "with_the_ions_clamped": {"e33_C_per_m2": -0.45, "C33_GPa": 441}, "ions'_part_of_e33_C_per_m2": {"linear": 1.89, "between strains of ±0.5%": 1.89}}}}, "changes": {"from": "AlN, stress-free", "the wurtzite phase's static permittivity along c": {"r²SCAN+rVV10": 0.74, "r²SCAN": 0.75, "PBEsol": 0.82, "LDA": 0.82, "HSE06": 0.66, "methods_agree_on_the_sign": "yes"}, "the wurtzite phase's e33, in C/m²": {"r²SCAN+rVV10": -0.07, "r²SCAN": -0.08, "PBEsol": -0.09, "LDA": -0.07, "HSE06": -0.09, "methods_agree_on_the_sign": "yes"}, "the wurtzite phase's d33 with its plane clamped, in pm/V": {"r²SCAN+rVV10": 0.41, "r²SCAN": 0.37, "PBEsol": 0.43, "LDA": 0.48, "HSE06": 0.34, "methods_agree_on_the_sign": "yes"}, "the wurtzite phase's thickness coupling kt², in %": {"r²SCAN+rVV10": -0.2, "r²SCAN": -0.2, "PBEsol": -0.3, "LDA": -0.1, "HSE06": -0.4, "methods_agree_on_the_sign": "too close to tell"}, "the wurtzite phase's C33, in GPa": {"r²SCAN+rVV10": -52, "r²SCAN": -53, "PBEsol": -48, "LDA": -50, "HSE06": -51, "methods_agree_on_the_sign": "yes"}}, "r²SCAN+rVV10_structure_of_the_wurtzite_phase": {"cell_A": [[9.47, 0.0, 0.0], [0.0, 10.935, 0.0], [0.0, 0.0, 10.121]], "fractional_positions": {"Al": "0.0005 0.9982 0.9986; 0.1649 0.2484 0.9963; 0.0010 0.1656 0.2479; 0.1620 0.4110 0.2512; 0.9984 0.9992 0.4998; 0.1647 0.2520 0.5002; 0.9967 0.1666 0.7483; 0.1627 0.4105 0.7472; 0.0031 0.4999 0.9945; 0.1653 0.7501 0.0035; 0.9984 0.6656 0.2541; 0.1627 0.9195 0.2483; 0.9982 0.5022 0.5055; 0.1527 0.7541 0.5005; 0.9983 0.6681 0.7498; 0.1584 0.9179 0.7562; 0.3316 0.9956 0.9937; 0.4998 0.2551 0.0065; 0.3312 0.1696 0.2447; 0.4996 0.4136 0.2420; 0.4969 0.2489 0.4941; 0.3322 0.1587 0.7537; 0.3279 0.4995 0.0120; 0.4979 0.7443 0.0010; 0.5051 0.9218 0.2529; 0.5110 0.7528 0.5007; 0.5008 0.9141 0.7535; 0.8313 0.2576 0.9911; 0.6659 0.1647 0.2557; 0.6695 0.9978 0.5029; 0.8342 0.2469 0.5007; 0.6649 0.1675 0.7413; 0.8371 0.4196 0.7486; 0.6693 0.5029 0.0008; 0.8383 0.7483 0.9937; 0.8334 0.9213 0.2568; 0.6707 0.5013 0.5017; 0.8368 0.7523 0.5045; 0.6755 0.6705 0.7474; 0.8407 0.9145 0.7474", "Ca": "0.3326 0.0054 0.5008; 0.5063 0.4050 0.7586; 0.3326 0.6714 0.7524; 0.6694 0.0064 0.9864", "Ge": "0.3299 0.6659 0.2501; 0.3295 0.4942 0.4965; 0.8379 0.4148 0.2515; 0.6726 0.6689 0.2543", "N": "0.9965 0.0017 0.1880; 0.1622 0.2511 0.1844; 0.9994 0.1678 0.4369; 0.1583 0.4196 0.4367; 0.9993 0.0054 0.6878; 0.1637 0.2450 0.6906; 0.9957 0.1673 0.9393; 0.1681 0.4153 0.9398; 0.9983 0.4991 0.1892; 0.1646 0.7475 0.1953; 0.9944 0.6616 0.4387; 0.1424 0.9066 0.4275; 0.0019 0.4996 0.6918; 0.1405 0.7632 0.6817; 0.0040 0.6629 0.9421; 0.1633 0.9143 0.9485; 0.3337 0.9989 0.1926; 0.5036 0.2476 0.1938; 0.3279 0.1972 0.4234; 0.5033 0.4224 0.4363; 0.3282 0.9929 0.7213; 0.4936 0.2192 0.6723; 0.3348 0.1691 0.9457; 0.4974 0.4245 0.9839; 0.3265 0.4995 0.2040; 0.5033 0.7444 0.1954; 0.3326 0.6662 0.4406; 0.5221 0.9056 0.4327; 0.3144 0.4850 0.6708; 0.5274 0.7588 0.6795; 0.3292 0.6623 0.9758; 0.4805 0.8985 0.9383; 0.6707 0.0022 0.2080; 0.8321 0.2542 0.1878; 0.6688 0.1683 0.4419; 0.8352 0.4149 0.4366; 0.6722 0.9992 0.6978; 0.8343 0.2543 0.6867; 0.6622 0.2029 0.9231; 0.8361 0.4235 0.9402; 0.6748 0.5032 0.1952; 0.8331 0.7502 0.1903; 0.6731 0.6641 0.4363; 0.8347 0.9157 0.4448; 0.6904 0.5117 0.6811; 0.8374 0.7502 0.6894; 0.6683 0.6662 0.9419; 0.8593 0.9026 0.9300"}}, "run_times": ["one phase's search with PET-MAD, and its r²SCAN+rVV10 relaxations in our DFT code, 2 runs (96 atoms): 217 to 218 s each on 8 vCPUs (AMD EPYC 9755, Intel Xeon).", "r²SCAN+rVV10 relaxations and responses to fields and strains, for 1 phase, in our DFT code (96 atoms): 567 s on 16 vCPUs (AMD EPYC 9R45).", "the phases relaxed again in r²SCAN, in our DFT code, with steps from PET-MAD (96 atoms): 62 s on 8 vCPUs (Intel Xeon).", "r²SCAN relaxations and responses to fields and strains, for 1 phase, in our DFT code (96 atoms): 1,174 s on 16 vCPUs (Intel Xeon).", "the phases relaxed again in PBEsol, in our DFT code, with steps from PET-MAD (96 atoms): 57 s on 8 vCPUs (Intel Xeon).", "PBEsol relaxations and responses to fields and strains, for 1 phase, in our DFT code (96 atoms): 1,125 s on 16 vCPUs (AMD EPYC).", "the phases relaxed again in LDA, in our DFT code, with steps from PET-MAD (96 atoms): 48 s on 8 vCPUs (AMD EPYC 9755).", "LDA relaxations and responses to fields and strains, for 1 phase, in our DFT code (96 atoms): 249 s on 16 vCPUs (AMD EPYC 9R45).", "HSE06 relaxations and responses to fields and strains, for 1 phase, in our DFT code (96 atoms): 128 s on one H100."]}